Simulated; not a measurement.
{"material": "amorphous Fe₇₁B₂₂Zr₇", "nominal_atomic_percent": {"B": 22.0, "Fe": 71.0, "Zr": 7.0}, "how_its_cells_were_made": "The learned potential PET-OMat-S 1.0 cooled 4 melts of about 100 atoms (starting temperature 2400 to 2600 K) at 66 to 72 K/ps, with its pressure corrected to DFT's, to 45% of their starting temperature, and then to 300 K in a few ps. VASP, in r²SCAN at one k-point, with collinear spin from a ferromagnetic start, then relaxed each glass's atoms and volume at 0 K. So fast a quench leaves more disorder than a real glass has, and the composition may really crystallise or unmix.", "cell": "Number 3 of 3. One cell's values scatter about the glass's.", "atoms_in_the_cell": {"B": 22, "Fe": 71, "Zr": 7}, "structure": {"method": "A learned potential's quench, relaxed in r²SCAN by VASP.", "cubic_cell_side_angstrom": 10.363, "positions_angstrom": {"B": [[0.49, 8.34, 6.11], [7.79, 0.62, 1.86], [5.95, 3.27, 6.38], [4.85, 7.52, 5.77], [3.87, 4.54, 4.17], [5.72, 0.25, 4.41], [1.99, 2.44, 8.03], [9.11, 5.66, 4.46], [0.68, 1.93, 3.94], [3.05, 6.67, 8.14], [1.9, 3.96, 8.81], [10.13, 8.46, 0.7], [2.18, 6.61, 9.63], [3.09, 9.43, 9.82], [6.25, 6.28, 1.7], [0.1, 1.96, 0.82], [9.32, 3.35, 6.0], [2.34, 6.91, 2.48], [9.38, 5.25, 8.53], [8.66, 2.55, 8.67], [5.44, 3.76, 9.94], [6.24, 0.17, 7.52]], "Fe": [[10.17, 10.17, 5.05], [5.55, 4.44, 8.01], [1.6, 8.22, 4.23], [7.57, 4.06, 4.85], [7.26, 6.8, 5.95], [1.12, 5.72, 8.11], [2.1, 5.13, 3.41], [0.69, 6.32, 5.33], [1.69, 8.32, 8.51], [6.41, 4.26, 1.36], [10.11, 3.98, 10.14], [5.31, 5.39, 5.63], [1.12, 1.79, 6.16], [9.19, 7.92, 4.6], [3.94, 2.57, 9.11], [0.94, 3.44, 2.25], [3.66, 6.71, 4.16], [4.05, 7.66, 9.79], [8.08, 0.35, 8.6], [0.28, 3.98, 4.62], [8.27, 9.21, 6.65], [0.33, 9.33, 2.55], [4.95, 0.12, 9.17], [8.09, 6.3, 0.56], [0.09, 1.55, 9.07], [6.04, 8.14, 0.79], [7.81, 6.12, 3.05], [3.95, 9.25, 4.87], [5.07, 2.99, 4.6], [6.43, 2.13, 8.41], [9.09, 1.49, 6.89], [5.93, 10.25, 2.27], [5.78, 5.94, 10.0], [1.76, 7.88, 0.71], [9.65, 1.09, 2.52], [2.57, 2.77, 4.21], [8.28, 8.73, 1.96], [10.31, 6.68, 9.91], [5.95, 1.95, 0.65], [3.57, 5.01, 9.43], [4.17, 1.12, 3.3], [6.41, 8.52, 8.5], [7.59, 6.34, 8.36], [9.69, 7.37, 7.49], [1.89, 2.63, 10.34], [7.76, 3.83, 7.28], [6.68, 2.05, 3.17], [7.87, 10.17, 4.02], [6.06, 9.26, 5.98], [6.93, 10.17, 0.14], [8.59, 8.38, 9.57], [4.16, 6.34, 1.61], [5.72, 5.05, 3.37], [8.35, 2.02, 0.22], [9.36, 10.33, 0.42], [9.04, 2.0, 4.55], [0.1, 3.54, 7.69], [1.84, 1.29, 2.11], [1.82, 5.29, 0.78], [1.31, 10.22, 0.21], [6.9, 1.41, 5.84], [2.41, 0.52, 8.5], [1.99, 9.72, 6.36], [2.66, 7.33, 6.28], [2.07, 0.33, 4.22], [5.02, 6.66, 7.65], [3.67, 0.89, 0.56], [4.04, 8.92, 7.56], [9.31, 5.32, 6.43], [7.61, 4.13, 9.68], [0.03, 9.89, 7.77]], "Zr": [[4.13, 1.26, 6.4], [3.83, 3.48, 1.76], [2.88, 4.4, 6.51], [3.43, 9.12, 2.09], [8.73, 3.77, 2.27], [6.07, 7.92, 3.62], [10.29, 6.51, 2.4]]}}, "density": {"method": "The volume that VASP's r²SCAN gave after the learned potential's quench.", "known_error": "Against 31 measured amorphous metals it was 3% high on average, and its root-mean-square error in a change was 9%.", "g_per_cm3": 7.22}}